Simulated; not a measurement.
{"series": "A film of polar (Pca2₁) Hf₀.₅Zr₀.₅O₂ (111), 6 cation planes thick, at the polar bulk's lattice, between two like electrodes, with La in place of all the outermost cations and 1/2 O removed for each outermost cation at the top face", "what_changes": "both electrodes", "about": "These values are gathered from the members' own records, and the series may have further members that aren't given here. A pair of members is compared in the methods that have both. The methods disagree on it if two put it in opposite orders, each by more than any stated margin, and it's otherwise too close to tell if one is within that margin. Signs are counted likewise. A percentage is null where the mean size is within the margin. Agreement between methods doesn't show that they're right.", "quantities": [{"quantity": "the electron barrier at the top electrode, with the polarisation pointing towards it, with HSE06's band edges, in eV", "methods_and_checks": ["Each is a shorted, periodic stack at 0 K, relaxed in r²SCAN+rVV10 in VASP from one domain, with interfaces that the learned potential PET-MAD proposed. The other methods are single points on that structure. The electrodes are strained onto the film, by amounts and in cells that can differ between members. An alloy is one ordered arrangement. A stack with an electrode of pure Fe, Co or Ni has collinear spin, and any other has no spin, even if it's magnetic. A barrier is the distance from the Fermi level to the film's band edge, extrapolated to its outermost cations along the straight line of the electrostatic potential at its middle's atoms, whose slope is the field. In a polar (001) fluorite that line is fitted with a tail from each face, which falls to 31% a plane, so its field is the one that the middle would have without the faces' distortions. The values with HSE06's edges are r²SCAN+rVV10's, moved by HSE06's shift of the edge in the film's bulk, so for one bulk their changes are r²SCAN+rVV10's own. These ideal interfaces miss our marks against measured ones, which are rough, oxidised and full of defects. Our 52 barriers with HSE06's edges are a mean of 0.6 eV (28%) off, counting three that we couldn't calculate as wholly wrong, and their changes between electrodes 0.47 eV (94%), with 71% of signs right. In GaN the Fermi level always came out too near the valence band, by up to 1.2 eV. In our own tests, HSE06 in the whole stack differed from its edges alone by a mean of 0.15 eV, and by up to 0.7 (25%). An electrode twice as thick moved two stacks' barriers by up to 0.07 eV (3%), and Quantum ESPRESSO matched VASP's PBEsol barriers to a mean of 0.01 eV (under 1%). Faces of nearly the same energy can have very different barriers, and the search can miss a lower one. Between HfO₂, Hf₀.₅Zr₀.₅O₂ and ZrO₂ on one electrode, beyond the usual shift between those films, 30% of the barriers differed by over 0.25 eV (14% of their mean), and the worst by 2.5 eV, which can reverse the change on switching. So such a difference may come from the face that was found, and not from the film or electrode."], "members": [{"member": "Pt(111)", "note": "Its cell has 45 Å², with an electrode strained by up to 3%. The film is reconstructed at the face that the polarisation points away from, which can move a barrier by several tenths of an eV. It has doubts on a distorted electrode and the k-mesh.", "HSE06's edges on r²SCAN+rVV10's line-up": 3.39}, {"member": "Ru(0001)", "note": "Its cell has 45 Å², with an electrode strained by up to 3%. The film is reconstructed at both faces, which can move a barrier by several tenths of an eV.", "HSE06's edges on r²SCAN+rVV10's line-up": 2.62}]}, {"quantity": "the electron barrier at the top electrode, with the polarisation pointing towards it, in eV", "methods_and_checks": ["Each is a shorted, periodic stack at 0 K, relaxed in r²SCAN+rVV10 in VASP from one domain, with interfaces that the learned potential PET-MAD proposed. The other methods are single points on that structure. The electrodes are strained onto the film, by amounts and in cells that can differ between members. An alloy is one ordered arrangement. A stack with an electrode of pure Fe, Co or Ni has collinear spin, and any other has no spin, even if it's magnetic. A barrier is the distance from the Fermi level to the film's band edge, extrapolated to its outermost cations along the straight line of the electrostatic potential at its middle's atoms, whose slope is the field. In a polar (001) fluorite that line is fitted with a tail from each face, which falls to 31% a plane, so its field is the one that the middle would have without the faces' distortions. These ideal interfaces miss our marks against measured ones, which are rough, oxidised and full of defects. Our 52 barriers with HSE06's edges are a mean of 0.6 eV (28%) off, counting three that we couldn't calculate as wholly wrong, and their changes between electrodes 0.47 eV (94%), with 71% of signs right. In GaN the Fermi level always came out too near the valence band, by up to 1.2 eV. In our own tests, HSE06 in the whole stack differed from its edges alone by a mean of 0.15 eV, and by up to 0.7 (25%). An electrode twice as thick moved two stacks' barriers by up to 0.07 eV (3%), and Quantum ESPRESSO matched VASP's PBEsol barriers to a mean of 0.01 eV (under 1%). Faces of nearly the same energy can have very different barriers, and the search can miss a lower one. Between HfO₂, Hf₀.₅Zr₀.₅O₂ and ZrO₂ on one electrode, beyond the usual shift between those films, 30% of the barriers differed by over 0.25 eV (14% of their mean), and the worst by 2.5 eV, which can reverse the change on switching. So such a difference may come from the face that was found, and not from the film or electrode."], "members": [{"member": "Pt(111)", "note": "Its cell has 45 Å², with an electrode strained by up to 3%. The film is reconstructed at the face that the polarisation points away from, which can move a barrier by several tenths of an eV. It has doubts on a distorted electrode and the k-mesh.", "r²SCAN+rVV10": 2.97, "PBEsol": 2.66, "LDA": 2.59, "RPBE": 2.72}, {"member": "Ru(0001)", "note": "Its cell has 45 Å², with an electrode strained by up to 3%. The film is reconstructed at both faces, which can move a barrier by several tenths of an eV.", "r²SCAN+rVV10": 2.2, "PBEsol": 1.94, "LDA": 1.86, "RPBE": 2.01}], "agreement": {"margin": 0.05, "all methods": {"on_each_member's_sign": {"agree": 2, "disagree": 0}, "on_each_pair's_order": {"disagree": 0}}, "PBEsol against r²SCAN+rVV10": {"on_each_member's_sign": {"agree": 2, "disagree": 0}, "on_each_pair's_order": {"disagree": 0}, "mean_difference": -0.285, "mean_absolute_difference_as_percent_of_the_mean_size": 11.0, "mean_absolute_difference_in_changes_between_members_as_percent_of_their_mean_size": 6.5}, "LDA against r²SCAN+rVV10": {"on_each_member's_sign": {"agree": 2, "disagree": 0}, "on_each_pair's_order": {"disagree": 0}, "mean_difference": -0.36, "mean_absolute_difference_as_percent_of_the_mean_size": 13.9, "mean_absolute_difference_in_changes_between_members_as_percent_of_their_mean_size": 5.2}, "RPBE against r²SCAN+rVV10": {"on_each_member's_sign": {"agree": 2, "disagree": 0}, "on_each_pair's_order": {"disagree": 0}, "mean_difference": -0.22, "mean_absolute_difference_as_percent_of_the_mean_size": 8.5, "mean_absolute_difference_in_changes_between_members_as_percent_of_their_mean_size": 7.8}}}, {"quantity": "the electron barrier at the top electrode, with the polarisation pointing away from it, with HSE06's band edges, in eV", "methods_and_checks": ["Each is a shorted, periodic stack at 0 K, relaxed in r²SCAN+rVV10 in VASP from one domain, with interfaces that the learned potential PET-MAD proposed. The other methods are single points on that structure. The electrodes are strained onto the film, by amounts and in cells that can differ between members. An alloy is one ordered arrangement. A stack with an electrode of pure Fe, Co or Ni has collinear spin, and any other has no spin, even if it's magnetic. A barrier is the distance from the Fermi level to the film's band edge, extrapolated to its outermost cations along the straight line of the electrostatic potential at its middle's atoms, whose slope is the field. In a polar (001) fluorite that line is fitted with a tail from each face, which falls to 31% a plane, so its field is the one that the middle would have without the faces' distortions. The values with HSE06's edges are r²SCAN+rVV10's, moved by HSE06's shift of the edge in the film's bulk, so for one bulk their changes are r²SCAN+rVV10's own. These ideal interfaces miss our marks against measured ones, which are rough, oxidised and full of defects. Our 52 barriers with HSE06's edges are a mean of 0.6 eV (28%) off, counting three that we couldn't calculate as wholly wrong, and their changes between electrodes 0.47 eV (94%), with 71% of signs right. In GaN the Fermi level always came out too near the valence band, by up to 1.2 eV. In our own tests, HSE06 in the whole stack differed from its edges alone by a mean of 0.15 eV, and by up to 0.7 (25%). An electrode twice as thick moved two stacks' barriers by up to 0.07 eV (3%), and Quantum ESPRESSO matched VASP's PBEsol barriers to a mean of 0.01 eV (under 1%). Faces of nearly the same energy can have very different barriers, and the search can miss a lower one. Between HfO₂, Hf₀.₅Zr₀.₅O₂ and ZrO₂ on one electrode, beyond the usual shift between those films, 30% of the barriers differed by over 0.25 eV (14% of their mean), and the worst by 2.5 eV, which can reverse the change on switching. So such a difference may come from the face that was found, and not from the film or electrode."], "members": [{"member": "Pt(111)", "note": "Its cell has 45 Å², with an electrode strained by up to 3%. The film is reconstructed at the face that the polarisation points away from, which can move a barrier by several tenths of an eV. It has doubts on a distorted electrode and the k-mesh.", "HSE06's edges on r²SCAN+rVV10's line-up": 3.77}, {"member": "Ru(0001)", "note": "Its cell has 45 Å², with an electrode strained by up to 3%. The film is reconstructed at both faces, which can move a barrier by several tenths of an eV.", "HSE06's edges on r²SCAN+rVV10's line-up": 2.87}]}, {"quantity": "the electron barrier at the top electrode, with the polarisation pointing away from it, in eV", "methods_and_checks": ["Each is a shorted, periodic stack at 0 K, relaxed in r²SCAN+rVV10 in VASP from one domain, with interfaces that the learned potential PET-MAD proposed. The other methods are single points on that structure. The electrodes are strained onto the film, by amounts and in cells that can differ between members. An alloy is one ordered arrangement. A stack with an electrode of pure Fe, Co or Ni has collinear spin, and any other has no spin, even if it's magnetic. A barrier is the distance from the Fermi level to the film's band edge, extrapolated to its outermost cations along the straight line of the electrostatic potential at its middle's atoms, whose slope is the field. In a polar (001) fluorite that line is fitted with a tail from each face, which falls to 31% a plane, so its field is the one that the middle would have without the faces' distortions. These ideal interfaces miss our marks against measured ones, which are rough, oxidised and full of defects. Our 52 barriers with HSE06's edges are a mean of 0.6 eV (28%) off, counting three that we couldn't calculate as wholly wrong, and their changes between electrodes 0.47 eV (94%), with 71% of signs right. In GaN the Fermi level always came out too near the valence band, by up to 1.2 eV. In our own tests, HSE06 in the whole stack differed from its edges alone by a mean of 0.15 eV, and by up to 0.7 (25%). An electrode twice as thick moved two stacks' barriers by up to 0.07 eV (3%), and Quantum ESPRESSO matched VASP's PBEsol barriers to a mean of 0.01 eV (under 1%). Faces of nearly the same energy can have very different barriers, and the search can miss a lower one. Between HfO₂, Hf₀.₅Zr₀.₅O₂ and ZrO₂ on one electrode, beyond the usual shift between those films, 30% of the barriers differed by over 0.25 eV (14% of their mean), and the worst by 2.5 eV, which can reverse the change on switching. So such a difference may come from the face that was found, and not from the film or electrode."], "members": [{"member": "Pt(111)", "note": "Its cell has 45 Å², with an electrode strained by up to 3%. The film is reconstructed at the face that the polarisation points away from, which can move a barrier by several tenths of an eV. It has doubts on a distorted electrode and the k-mesh.", "r²SCAN+rVV10": 3.35, "PBEsol": 3.01, "LDA": 2.95, "RPBE": 3.08}, {"member": "Ru(0001)", "note": "Its cell has 45 Å², with an electrode strained by up to 3%. The film is reconstructed at both faces, which can move a barrier by several tenths of an eV.", "r²SCAN+rVV10": 2.45, "PBEsol": 2.18, "LDA": 2.11, "RPBE": 2.25, "TASK": 2.84}], "agreement": {"margin": 0.05, "all methods": {"on_each_member's_sign": {"agree": 2, "disagree": 0}, "on_each_pair's_order": {"disagree": 0}}, "PBEsol against r²SCAN+rVV10": {"on_each_member's_sign": {"agree": 2, "disagree": 0}, "on_each_pair's_order": {"disagree": 0}, "mean_difference": -0.305, "mean_absolute_difference_as_percent_of_the_mean_size": 10.5, "mean_absolute_difference_in_changes_between_members_as_percent_of_their_mean_size": 7.8}, "LDA against r²SCAN+rVV10": {"on_each_member's_sign": {"agree": 2, "disagree": 0}, "on_each_pair's_order": {"disagree": 0}, "mean_difference": -0.37, "mean_absolute_difference_as_percent_of_the_mean_size": 12.8, "mean_absolute_difference_in_changes_between_members_as_percent_of_their_mean_size": 6.7}, "RPBE against r²SCAN+rVV10": {"on_each_member's_sign": {"agree": 2, "disagree": 0}, "on_each_pair's_order": {"disagree": 0}, "mean_difference": -0.235, "mean_absolute_difference_as_percent_of_the_mean_size": 8.1, "mean_absolute_difference_in_changes_between_members_as_percent_of_their_mean_size": 7.8}}}, {"quantity": "the upward polarisation in the film's middle, as a share of the bulk's at the same strain, after relaxing from the upward state", "methods_and_checks": ["Each is a shorted, periodic stack at 0 K, relaxed in r²SCAN+rVV10 in VASP from one domain, with interfaces that the learned potential PET-MAD proposed. The other methods are single points on that structure. The electrodes are strained onto the film, by amounts and in cells that can differ between members. An alloy is one ordered arrangement. A stack with an electrode of pure Fe, Co or Ni has collinear spin, and any other has no spin, even if it's magnetic. The barriers' changes on switching also miss our mark. Eight are a mean of 0.7 eV (130%) from measured ones, which is worse than guessing no change. SrRuO₃'s screening length on BaTiO₃ is 2.1 and 3.4 times two measured ones. An electrode twice as thick moved two stacks' changes by 0.05 eV (14 and 10%). Faces of nearly the same energy can have very different barriers, and the search can miss a lower one. Between HfO₂, Hf₀.₅Zr₀.₅O₂ and ZrO₂ on one electrode, beyond the usual shift between those films, 30% of the barriers differed by over 0.25 eV (14% of their mean), and the worst by 2.5 eV, which can reverse the change on switching. So such a difference may come from the face that was found, and not from the film or electrode."], "members": [{"member": "Pt(111)", "note": "Its cell has 45 Å², with an electrode strained by up to 3%. The film is reconstructed at the face that the polarisation points away from, which can move a barrier by several tenths of an eV. It has doubts on a distorted electrode and the k-mesh.", "r²SCAN+rVV10": 1.19}, {"member": "Ru(0001)", "note": "Its cell has 45 Å², with an electrode strained by up to 3%. The film is reconstructed at both faces, which can move a barrier by several tenths of an eV.", "r²SCAN+rVV10": 1.16}]}, {"quantity": "the downward polarisation in the film's middle, as a share of the bulk's at the same strain, after relaxing from the downward state", "methods_and_checks": ["Each is a shorted, periodic stack at 0 K, relaxed in r²SCAN+rVV10 in VASP from one domain, with interfaces that the learned potential PET-MAD proposed. The other methods are single points on that structure. The electrodes are strained onto the film, by amounts and in cells that can differ between members. An alloy is one ordered arrangement. A stack with an electrode of pure Fe, Co or Ni has collinear spin, and any other has no spin, even if it's magnetic. The barriers' changes on switching also miss our mark. Eight are a mean of 0.7 eV (130%) from measured ones, which is worse than guessing no change. SrRuO₃'s screening length on BaTiO₃ is 2.1 and 3.4 times two measured ones. An electrode twice as thick moved two stacks' changes by 0.05 eV (14 and 10%). Faces of nearly the same energy can have very different barriers, and the search can miss a lower one. Between HfO₂, Hf₀.₅Zr₀.₅O₂ and ZrO₂ on one electrode, beyond the usual shift between those films, 30% of the barriers differed by over 0.25 eV (14% of their mean), and the worst by 2.5 eV, which can reverse the change on switching. So such a difference may come from the face that was found, and not from the film or electrode."], "members": [{"member": "Pt(111)", "note": "Its cell has 45 Å², with an electrode strained by up to 3%. The film is reconstructed at the face that the polarisation points away from, which can move a barrier by several tenths of an eV. It has doubts on a distorted electrode and the k-mesh.", "r²SCAN+rVV10": 0.68}, {"member": "Ru(0001)", "note": "Its cell has 45 Å², with an electrode strained by up to 3%. The film is reconstructed at both faces, which can move a barrier by several tenths of an eV.", "r²SCAN+rVV10": 0.89}]}, {"quantity": "the top electrode's electron barrier with the polarisation pointing away from it, less that with it pointing towards it, in eV", "methods_and_checks": ["Each is a shorted, periodic stack at 0 K, relaxed in r²SCAN+rVV10 in VASP from one domain, with interfaces that the learned potential PET-MAD proposed. The other methods are single points on that structure. The electrodes are strained onto the film, by amounts and in cells that can differ between members. An alloy is one ordered arrangement. A stack with an electrode of pure Fe, Co or Ni has collinear spin, and any other has no spin, even if it's magnetic. A barrier is the distance from the Fermi level to the film's band edge, extrapolated to its outermost cations along the straight line of the electrostatic potential at its middle's atoms, whose slope is the field. In a polar (001) fluorite that line is fitted with a tail from each face, which falls to 31% a plane, so its field is the one that the middle would have without the faces' distortions. A cubic electrode on a perovskite starts from one registry in both polarities, and otherwise each polarity has its own lowest interfaces. A change in their bonding can outweigh the imperfect screening, and reverse the sign. The barriers' changes on switching also miss our mark. Eight are a mean of 0.7 eV (130%) from measured ones, which is worse than guessing no change. SrRuO₃'s screening length on BaTiO₃ is 2.1 and 3.4 times two measured ones. An electrode twice as thick moved two stacks' changes by 0.05 eV (14 and 10%). Faces of nearly the same energy can have very different barriers, and the search can miss a lower one. Between HfO₂, Hf₀.₅Zr₀.₅O₂ and ZrO₂ on one electrode, beyond the usual shift between those films, 30% of the barriers differed by over 0.25 eV (14% of their mean), and the worst by 2.5 eV, which can reverse the change on switching. So such a difference may come from the face that was found, and not from the film or electrode."], "members": [{"member": "Pt(111)", "note": "Its cell has 45 Å², with an electrode strained by up to 3%. The film is reconstructed at the face that the polarisation points away from, which can move a barrier by several tenths of an eV. It has doubts on a distorted electrode and the k-mesh.", "r²SCAN+rVV10": 0.38, "PBEsol": 0.35, "LDA": 0.36, "RPBE": 0.36}, {"member": "Ru(0001)", "note": "Its cell has 45 Å², with an electrode strained by up to 3%. The film is reconstructed at both faces, which can move a barrier by several tenths of an eV."}]}, {"quantity": "the top electrode's effective screening length, in Å", "methods_and_checks": ["Each is a shorted, periodic stack at 0 K, relaxed in r²SCAN+rVV10 in VASP from one domain, with interfaces that the learned potential PET-MAD proposed. The other methods are single points on that structure. The electrodes are strained onto the film, by amounts and in cells that can differ between members. An alloy is one ordered arrangement. A stack with an electrode of pure Fe, Co or Ni has collinear spin, and any other has no spin, even if it's magnetic. A barrier is the distance from the Fermi level to the film's band edge, extrapolated to its outermost cations along the straight line of the electrostatic potential at its middle's atoms, whose slope is the field. In a polar (001) fluorite that line is fitted with a tail from each face, which falls to 31% a plane, so its field is the one that the middle would have without the faces' distortions. The effective screening length is ε₀ times the barrier's change on switching, over the displacement field's. A cubic electrode on a perovskite starts from one registry in both polarities, and otherwise each polarity has its own lowest interfaces. A change in their bonding can outweigh the imperfect screening, and reverse the sign. The barriers' changes on switching also miss our mark. Eight are a mean of 0.7 eV (130%) from measured ones, which is worse than guessing no change. SrRuO₃'s screening length on BaTiO₃ is 2.1 and 3.4 times two measured ones. An electrode twice as thick moved two stacks' changes by 0.05 eV (14 and 10%). Faces of nearly the same energy can have very different barriers, and the search can miss a lower one. Between HfO₂, Hf₀.₅Zr₀.₅O₂ and ZrO₂ on one electrode, beyond the usual shift between those films, 30% of the barriers differed by over 0.25 eV (14% of their mean), and the worst by 2.5 eV, which can reverse the change on switching. So such a difference may come from the face that was found, and not from the film or electrode."], "members": [{"member": "Pt(111)", "note": "Its cell has 45 Å², with an electrode strained by up to 3%. The film is reconstructed at the face that the polarisation points away from, which can move a barrier by several tenths of an eV. It has doubts on a distorted electrode and the k-mesh.", "r²SCAN+rVV10": 0.058}, {"member": "Ru(0001)", "note": "Its cell has 45 Å², with an electrode strained by up to 3%. The film is reconstructed at both faces, which can move a barrier by several tenths of an eV."}]}, {"quantity": "the built-in voltage, as the top's electron barrier less the bottom's at no displacement field, in V", "methods_and_checks": ["Each is a shorted, periodic stack at 0 K, relaxed in r²SCAN+rVV10 in VASP from one domain, with interfaces that the learned potential PET-MAD proposed. The other methods are single points on that structure. The electrodes are strained onto the film, by amounts and in cells that can differ between members. An alloy is one ordered arrangement. A stack with an electrode of pure Fe, Co or Ni has collinear spin, and any other has no spin, even if it's magnetic. A barrier is the distance from the Fermi level to the film's band edge, extrapolated to its outermost cations along the straight line of the electrostatic potential at its middle's atoms, whose slope is the field. In a polar (001) fluorite that line is fitted with a tail from each face, which falls to 31% a plane, so its field is the one that the middle would have without the faces' distortions. The four built-in voltages that we checked against measurements were a mean of 1.3 V (about 190%) off, and two had the wrong sign. Faces of nearly the same energy can have very different barriers, and the search can miss a lower one. Between HfO₂, Hf₀.₅Zr₀.₅O₂ and ZrO₂ on one electrode, beyond the usual shift between those films, 30% of the barriers differed by over 0.25 eV (14% of their mean), and the worst by 2.5 eV, which can reverse the change on switching. So such a difference may come from the face that was found, and not from the film or electrode."], "members": [{"member": "Pt(111)", "note": "Its cell has 45 Å², with an electrode strained by up to 3%. The film is reconstructed at the face that the polarisation points away from, which can move a barrier by several tenths of an eV. It has doubts on a distorted electrode and the k-mesh.", "r²SCAN+rVV10": 0.86, "PBEsol": 0.83, "LDA": 0.81, "RPBE": 0.84}, {"member": "Ru(0001)", "note": "Its cell has 45 Å², with an electrode strained by up to 3%. The film is reconstructed at both faces, which can move a barrier by several tenths of an eV."}]}, {"quantity": "the energy polarised upwards less downwards, in J/m²", "methods_and_checks": ["Each is a shorted, periodic stack at 0 K, relaxed in r²SCAN+rVV10 in VASP from one domain, with interfaces that the learned potential PET-MAD proposed. The other methods are single points on that structure. The electrodes are strained onto the film, by amounts and in cells that can differ between members. An alloy is one ordered arrangement. A stack with an electrode of pure Fe, Co or Ni has collinear spin, and any other has no spin, even if it's magnetic. These energies have no measured values to be checked against. Faces of nearly the same energy can have very different barriers, and the search can miss a lower one. Between HfO₂, Hf₀.₅Zr₀.₅O₂ and ZrO₂ on one electrode, beyond the usual shift between those films, 30% of the barriers differed by over 0.25 eV (14% of their mean), and the worst by 2.5 eV, which can reverse the change on switching. So such a difference may come from the face that was found, and not from the film or electrode."], "members": [{"member": "Pt(111)", "note": "Its cell has 45 Å², with an electrode strained by up to 3%. The film is reconstructed at the face that the polarisation points away from, which can move a barrier by several tenths of an eV. It has doubts on a distorted electrode and the k-mesh.", "r²SCAN+rVV10": -0.09, "PBEsol": 0.0, "LDA": 0.03, "RPBE": -0.18}, {"member": "Ru(0001)", "note": "Its cell has 45 Å², with an electrode strained by up to 3%. The film is reconstructed at both faces, which can move a barrier by several tenths of an eV.", "r²SCAN+rVV10": -0.19, "PBEsol": -0.16, "LDA": -0.18, "RPBE": -0.18}], "agreement": {"margin": 0.03, "all methods": {"on_each_member's_sign": {"disagree": 0}, "on_each_pair's_order": {"agree": 0, "disagree": 0}}, "PBEsol against r²SCAN+rVV10": {"on_each_member's_sign": {"disagree": 0}, "on_each_pair's_order": {"disagree": 0}, "mean_difference": 0.06, "mean_absolute_difference_as_percent_of_the_mean_size": 42.9, "mean_absolute_difference_in_changes_between_members_as_percent_of_their_mean_size": 60.0}, "LDA against r²SCAN+rVV10": {"on_each_member's_sign": {"disagree": 0}, "on_each_pair's_order": {"disagree": 0}, "mean_difference": 0.065, "mean_absolute_difference_as_percent_of_the_mean_size": 46.4, "mean_absolute_difference_in_changes_between_members_as_percent_of_their_mean_size": 110.0}, "RPBE against r²SCAN+rVV10": {"on_each_member's_sign": {"agree": 2, "disagree": 0}, "on_each_pair's_order": {"agree": 0, "disagree": 0}, "mean_difference": -0.04, "mean_absolute_difference_as_percent_of_the_mean_size": 35.7, "mean_absolute_difference_in_changes_between_members_as_percent_of_their_mean_size": 100.0}}}]}